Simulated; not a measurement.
{"material": "PtZn with Pd on 3 of 10 Pt sites", "family": "alloyed compounds of solder joints and wire bonds", "design": {"compound": "PtZn", "pad_additive": "Pd", "pad_percent": 30, "solder_additive": "none", "solder_percent": 10}, "formula": "Pt7Pd3Zn10", "started_from": "a measured structure of the plain compound (Monatshefte für Chemie 81, 1164, 1950; Crystallography Open Database 1522602)", "space_group_of_that_start": "P4/mmm", "method": "r²SCAN, at 0 K, with the cell and atoms relaxed and without spin–orbit coupling", "check_against_measurements": {"summary": "For plain compounds the change of volume passed its check against diffraction, where differences between two missed by 1.6 percentage points (root mean square, 106 crystals), or 2.1 for those of Fe and Co (19). So did an additive's effect on it in alloys without Fe or Co, missing by 0.8 in 10 series. The heat was compared with calorimetry on 52 crystals, and on 11 additions, whose effects it missed by 3.7 kJ for each mole of atoms, against a bar of 2.5, and the energy above rivals is unchecked.", "properties": {"change of volume": {"bar": "missed, with an error in an additive's effect of 1.01 percentage points in alloys with Fe or Co, the only ones that missed, against a bar of 1 and 1.7 for predicting no change", "least_change_taken_as_resolved": "2.2 percentage points"}, "heat of reaction": {"bar": "missed, with an error in a change of 11 kJ for each mole of atoms, against a bar of 8 and 27 for predicting no change", "least_change_taken_as_resolved": "11.1 kJ/mol of atoms"}}}, "warnings": "The compound is in the lowest of the ordered structures that were tried, which isn't always the one that is known, and it may form only when hot or under pressure. Most measured compounds of Cu, Ni, Fe and Co give out more heat than is calculated, so a positive heat needn't mean that one doesn't form. The rivals are the elements and a list of binary compounds, calculated in the same way, with no solid solutions or ternary compounds. Phonons aren't tested.", "volume_change_on_forming_from_the_solid_elements_percent": -4.91, "heat_of_formation_kJ_per_mole_of_atoms": -60.5, "energy_above_its_rivals_kJ_per_mole_of_atoms": -0.34, "rivals_lowest_mixture_by_shares_of_the_atoms": {"PdZn": 0.3, "PtZn": 0.7}, "largest_move_of_an_atom_on_relaxing_angstrom": 0.02, "largest_strain_of_the_cells_shape_percent": 2.0, "passes_the_test_of_stability": true, "test_of_stability": "On relaxing, no atom moves by over 0.6 Å and the cell's shape strains by at most 12%. The crystal also lies at most 5 kJ for each mole of atoms above its rivals, or, if the compound without additives already lies above its own rivals, at most 5 kJ more than that.", "volume_cubic_angstrom_per_atom": 14.079, "density_g_per_cm3": 13.792, "structure_before_relaxing": {"cell_angstrom": [[6.3576, -3.4845, 0.0], [6.3576, 3.4845, 0.0], [-6.3576, 0.0, 6.3576]], "symbols": ["Pd", "Zn", "Pt", "Zn", "Pd", "Zn", "Pt", "Zn", "Pt", "Zn", "Pt", "Zn", "Pd", "Zn", "Pt", "Zn", "Pt", "Zn", "Pt", "Zn"], "fractional_positions": [[0.2, 0.2, 0.3], [0.65, 0.15, 0.6], [0.7, 0.7, 0.3], [0.15, 0.65, 0.6], [0.8, 0.8, 0.7], [0.25, 0.75, 0.0], [0.3, 0.3, 0.7], [0.75, 0.25, 0.0], [0.4, 0.4, 0.1], [0.85, 0.35, 0.4], [0.9, 0.9, 0.1], [0.35, 0.85, 0.4], [0.5, 0.5, 0.5], [0.95, 0.45, 0.8], [0.0, 0.0, 0.5], [0.45, 0.95, 0.8], [0.1, 0.1, 0.9], [0.55, 0.05, 0.2], [0.6, 0.6, 0.9], [0.05, 0.55, 0.2]]}, "structure_after_relaxing": {"cell_angstrom": [[6.4152, -3.4138, -0.0022], [6.4152, 3.4138, -0.0022], [-6.4175, 0.0, 6.4309]], "symbols": ["Pd", "Zn", "Pt", "Zn", "Pd", "Zn", "Pt", "Zn", "Pt", "Zn", "Pt", "Zn", "Pd", "Zn", "Pt", "Zn", "Pt", "Zn", "Pt", "Zn"], "fractional_positions": [[0.19955, 0.19955, 0.29889], [0.65076, 0.14946, 0.60033], [0.70068, 0.70068, 0.30179], [0.14946, 0.65076, 0.60033], [0.80045, 0.80045, 0.70111], [0.24964, 0.75036, -0.0], [0.29932, 0.29932, 0.69821], [0.75036, 0.24964, -0.0], [0.40222, 0.40222, 0.10371], [0.85054, 0.34924, 0.39967], [0.89807, 0.89807, 0.09693], [0.34924, 0.85054, 0.39967], [0.5, 0.5, 0.5], [0.95059, 0.44977, 0.80022], [0.0, 0.0, 0.5], [0.44977, 0.95059, 0.80022], [0.10193, 0.10193, 0.90307], [0.55023, 0.04941, 0.19978], [0.59778, 0.59778, 0.89629], [0.04941, 0.55023, 0.19978]]}, "additives_sites": "One ordered arrangement, the lowest that the learned potential PET-MAD found on relaxing candidates. It also gave the starting volume.", "unused_percentage": "Where the design's additive is \"none\", nothing is added, and the percentage beside it has no effect.", "run_times": ["search of arrangements with the learned potential PET-MAD (20 atoms): 49 s on 16 vCPUs (AMD EPYC).", "r²SCAN relaxation of the cell, 2 runs (20 atoms): 146 to 326 s each on 16 vCPUs (Intel Xeon).", "r²SCAN bands in the DFT code (20 atoms): 75 s on 16 vCPUs (Intel Xeon)."]}